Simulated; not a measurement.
{"formula": "NaMnAm3Ti3O12", "space_group": "P1", "property": "relaxed structure and formation energy", "method": {"name": "r²SCAN+U (U = 1.7 eV on Mn and 1.4 eV on Ti)", "program": "dft", "known_error": "On oxides and halides with a U in our tests, it missed measured formation enthalpies by 0.03 eV per atom and volumes by 1% on average."}, "notes": ["One compound that might be among its lowest competing phases, Na₅Mn₆Am₁₁Ti₁₀O₄₈ (structure by analogy, space group P1, with 80 atoms in its primitive cell), went uncalculated, so the energy above the hull may be too low.", "DFT took every step of the relaxation. No distortion of lower symmetry was looked for, except any that an order of spins or orbitals brings, so the crystal may be unstable against one.", "The values with spin–orbit coupling rest on a further run, with no atom moved and the spins started along c. All the others leave it out. With Pa to Cm we haven't tested the coupling's effect on the formation energy against measurement, and it can differ much between functionals and between programs.", "The hull is built from a list of measured and predicted phases of these elements, in the same method. Most of those were relaxed by a learned potential and then loosely by DFT, which in a few left the potential's cell as it was.", "The energies of the metals with a U, and of O₂, F₂ and Cl₂, each have a shift that is fitted to measured formation enthalpies.", "The density takes Am's mass number as 243.", "A label such as Am1 counts that element's sites, in the structure's order.", "Our list of phases has no other structure of this formula, so none was compared.", "Nearly all the compounds of Am from which the hull is built are copies of like elements' compounds, so a missing competing phase is likelier than usual.", "A partly filled 5f shell has several states in r²SCAN, and a calculation can end in one that is up to 0.1 eV per atom above the lowest, with another gap and another ranking of the magnetic orders. In our tests against measurement, r²SCAN bound trivalent americium too weakly, by about 0.8 eV for each Am atom, and tetravalent by 0.4. So it can make americium divalent where it really isn't.", "The moments on americium are the spins alone, without the orbital moment. In trivalent americium, the usual kind, the orbital moment cancels the spin, so americium may really have no moment.", "Americium has no stable isotope, so this crystal is radioactive.", "Its gap is called direct or indirect in the zone of the magnetic cell, which is twice as large as the crystal's primitive cell and folds its bands. r²SCAN puts the filled 5f levels of americium too high and the empty ones too low, so the real gap may be much wider than r²SCAN's, as it was by 1.5 to 2 eV in our tests of three dioxides.", "r²SCAN+U can choose the wrong magnetic order, or give one to a crystal that really has none."], "caution": "Some of these results are doubtful; see the notes after them.", "values": {"formation_energy_eV_per_atom": -3.121, "energy_above_hull_meV_per_atom": 26, "band_gap_eV": 0.27, "gap_is_direct": false, "least_direct_gap_eV": 0.34, "density_g_per_cm3": 8.02, "volume_Å3_per_atom": 11.83, "magnetic_order": "antiferromagnetic", "kind_of_order_is_decided_in_this_method": true, "net_moment_μB_per_formula_unit": 0.0, "formation_energy_with_spin_orbit_eV_per_atom": -3.137, "band_gap_with_spin_orbit_eV": 0.3, "dimensions_of_bonding": 3, "is_polar": true, "nearest_neighbours_Å": {"Ti–O": 1.84, "Mn–O": 2.07, "Am–O": 2.29, "Na–O": 2.32}, "neighbours": {"Na": "8 O at 2.32 to 2.94 Å [2 more O at 3.12 to 3.15 Å]", "Mn": "6 O at 2.07 to 2.14 Å [MnO₆ octahedron, angles 85 to 96°]", "Am1 and Am3": "8 O at 2.29 to 2.78 Å [more O from 3.12 Å]", "Am2": "8 O at 2.30 to 2.62 Å [1 more O at 3.09 Å]", "Ti1, Ti2 and Ti3": "6 O at 1.84 to 2.13 Å [TiO₆ octahedron, uneven bonds, angles 84 to 98°]", "O1": "2 Ti at 1.96 Å (155° apart), 1 Am at 2.38 Å and 1 Na at 2.51 Å", "O2": "1 Ti at 1.94 Å, 1 Mn at 2.14 Å, 2 Am at 2.29 and 2.58 Å and 1 Na at 2.75 Å", "O3 and O8": "2 Ti at 1.92 to 2.13 Å (146 to 149° apart), 2 Am at 2.42 to 2.62 Å and 1 Na at 2.82 to 2.93 Å", "O4": "2 Ti at 1.99 and 2.07 Å (155° apart) and 3 Am (1 at 2.45, 1 at 2.69 and 1 at 2.72 Å)", "O5": "1 Ti at 1.97 Å, 1 Mn at 2.13 Å and 3 Am (1 at 2.30, 1 at 2.56 and 1 at 2.78 Å)", "O6": "1 Ti at 1.84 Å, 1 Mn at 2.07 Å (Ti–O–Mn 153°), 1 Na at 2.32 Å and 1 Am at 2.42 Å", "O7": "1 Ti at 1.97 Å, 1 Mn at 2.14 Å and 2 Am at 2.32 and 2.45 Å", "O9": "1 Ti at 1.92 Å, 1 Mn at 2.10 Å, 2 Am at 2.30 and 2.51 Å and 1 Na at 2.94 Å", "O10": "2 Ti at 1.91 and 2.07 Å (156° apart), 1 Na at 2.44 Å and 2 Am at 2.69 and 2.70 Å", "O11": "1 Ti at 1.90 Å, 1 Mn at 2.12 Å, 1 Na at 2.34 Å and 2 Am at 2.50 and 2.77 Å", "O12": "2 Ti at 1.97 and 2.12 Å (155° apart) and 2 Am at 2.39 and 2.45 Å"}, "shortest_distances_of_other_pairs_Å": {"Mn–Am": 3.14, "Am–Ti": 3.15, "Na–Ti": 3.2, "Na–Mn": 3.28, "Na–Am": 3.78, "Mn–Ti": 3.8, "Ti–Ti": 3.81, "Am–Am": 3.83}, "lowest_mixture_of_other_formulas": [{"formula": "Am2TiO5", "space_group": "Pnma", "share_of_atoms": 0.6, "formation_energy_eV_per_atom": -3.395, "structure_is_by_analogy": true}, {"formula": "MnTiO3", "space_group": "R-3", "share_of_atoms": 0.188, "formation_energy_eV_per_atom": -2.84, "structure_is_from": "the Materials Project"}, {"formula": "Na8Ti5O14", "space_group": "P-1", "share_of_atoms": 0.169, "formation_energy_eV_per_atom": -2.753, "structure_is_from": "the Materials Project"}, {"formula": "Mn2TiO4", "space_group": "P4_322", "share_of_atoms": 0.044, "formation_energy_eV_per_atom": -2.591, "structure_is_from": "the Materials Project"}], "energy_above_that_mixture_meV_per_atom": 26}, "structure": {"cell": {"a": 5.431, "b": 5.574, "c": 7.819, "alpha": 89.86, "beta": 90.22, "gamma": 90.11}, "sites": [["Na", "1a", 0.009, 0.0072, 0.0062], ["Mn", "1a", 0.5071, 0.9845, 0.2437], ["Am", "1a", 0.007, 0.9356, 0.4932], ["Am", "1a", 0.4945, 0.4334, 0.4948], ["Am", "1a", 0.5101, 0.5323, 0.0051], ["Ti", "1a", 0.0075, 0.4691, 0.7506], ["Ti", "1a", 0.003, 0.4775, 0.2402], ["Ti", "1a", 0.5178, 0.9787, 0.7583], ["O", "1a", 0.0788, 0.4517, 0.9961], ["O", "1a", 0.1914, 0.1957, 0.3058], ["O", "1a", 0.2053, 0.1934, 0.7006], ["O", "1a", 0.2974, 0.6826, 0.713], ["O", "1a", 0.3071, 0.6603, 0.285], ["O", "1a", 0.4322, 0.959, 0.9851], ["O", "1a", 0.5861, 0.0033, 0.512], ["O", "1a", 0.6941, 0.2939, 0.7804], ["O", "1a", 0.6946, 0.3123, 0.2193], ["O", "1a", 0.7972, 0.775, 0.7851], ["O", "1a", 0.8296, 0.7732, 0.2214], ["O", "1a", 0.9295, 0.5026, 0.5059]], "relaxed_in": "r²SCAN+U (U = 1.7 eV on Mn and 1.4 eV on Ti)", "before_relaxation": {"source": "a guess, made by putting other elements into another crystal's structure, with its cell estimated from like compounds, by learned potentials and a fit to DFT's volumes", "space_group": "P1", "cell": {"a": 5.423, "b": 5.527, "c": 7.766, "alpha": 90.02, "beta": 90.13, "gamma": 90.06}, "sites": [["Na", "1a", 0, 0, 0], ["Mn", "1a", 0.5068, 0.9861, 0.243], ["Am", "1a", 0.0153, 0.931, 0.4869], ["Am", "1a", 0.4913, 0.4306, 0.4953], ["Am", "1a", 0.5198, 0.5322, 0.0082], ["Ti", "1a", 0.0011, 0.4608, 0.746], ["Ti", "1a", 0.0063, 0.4777, 0.2335], ["Ti", "1a", 0.5126, 0.9702, 0.7583], ["O", "1a", 0.0902, 0.4588, 0.996], ["O", "1a", 0.2016, 0.2104, 0.3108], ["O", "1a", 0.2103, 0.2089, 0.6938], ["O", "1a", 0.2792, 0.7012, 0.7007], ["O", "1a", 0.2873, 0.6777, 0.2969], ["O", "1a", 0.4192, 0.9634, 0.9829], ["O", "1a", 0.5966, 0.0096, 0.5156], ["O", "1a", 0.7067, 0.2846, 0.7901], ["O", "1a", 0.7073, 0.3049, 0.2194], ["O", "1a", 0.7728, 0.7581, 0.7965], ["O", "1a", 0.814, 0.7614, 0.2108], ["O", "1a", 0.9164, 0.51, 0.5111]]}}, "notes_on_the_results": {"notes": ["Through its 8 O, Na shares faces with 2 Ti, edges with 2 Mn, 4 Am and 2 Ti, and corners with 6 Am and 2 Ti. Through its 6 O, Mn shares faces with 2 Am, edges with 2 Na and 2 Am, and corners with 2 Am and 6 Ti. Through its 8 O, Am1 shares faces with 2 Ti, edges with 2 Na, 2 Mn, 2 Am and 2 Ti, and corners with 6 Am and 2 Ti. Through its 8 O, Am2 shares faces with 1 Mn and 1 Ti, edges with 4 Am and 4 Ti, and corners with 4 Na, 1 Mn, 2 Am and 1 Ti. Through its 8 O, Am3 shares faces with 1 Mn and 1 Ti, edges with 2 Na, 2 Am and 4 Ti, and corners with 2 Na, 1 Mn, 4 Am and 1 Ti. Through its 6 O, Ti1 shares faces with 1 Na and 1 Am, edges with 4 Am, and corners with 1 Na, 1 Am and 6 Ti (Ti–O–Ti 146 to 156°). Through its 6 O, Ti2 shares faces with 1 Na and 1 Am, edges with 4 Am, and corners with 1 Na, 4 Mn, 1 Am and 2 Ti (Ti–O–Ti 155°). Through its 6 O, Ti3 shares faces with 2 Am, edges with 2 Na and 2 Am, and corners with 2 Mn, 2 Am and 4 Ti (Ti–O–Ti 146 to 156°).", "The formation energy is relative to bcc Na, Mn's fitted energy, distorted double hcp Am (antiferromagnetic in r²SCAN, unlike the real metal), Ti's fitted energy and O₂'s fitted energy.", "The relaxed crystal is itself among the listed phases, one built by analogy with a form of NaNd₃MnTi₃O₁₂.", "Occupations of the d shells' natural orbitals, out of 1 for each spin, with U = 1.7 eV on Mn and 1.4 eV on Ti: Mn, majority 0.99 × 2, 0.98, 0.97, 0.95 and minority 0.11 × 2, 0.05, 0.04, 0.03; Ti1, 0.29, 0.28, 0.18, 0.17, 0.16 in both spins; Ti2, 0.31, 0.27, 0.18 × 2, 0.16 in both spins; Ti3, majority 0.32, 0.27, 0.20, 0.19, 0.15 and minority 0.30, 0.26, 0.19, 0.17, 0.15.", "The electrons with a U may settle in several states, and this is the lowest that a search found in this cell.", "Spin–orbit coupling changes the gap by at most a third, and on average narrows the direct gaps by under a third of the least one, so the bands are taken not to be inverted by it. Its band edges weren't searched for again with spin–orbit coupling, so its gap with that may be too wide."]}, "run_times": {"relaxation_and_ground_state": ["r²SCAN+U single point, 48 runs (spin-polarised): from 34 s (40 atoms, 12 k-points, light settings) to 6.7 min (20 atoms, 420 k-points) on 16 vCPUs, summing to 2.3 h.", "r²SCAN+U single point (40 atoms, 210 k-points, spin-polarised): 7.7 min on 32 vCPUs (Intel Xeon).", "r²SCAN+U search for the lowest filling of the orbitals, 2 runs (spin-polarised, light settings): 1.7 min (40 atoms, 6 k-points) and 3.2 min (20 atoms, 12 k-points) on 4 vCPUs (Intel Xeon).", "r²SCAN+U relaxation, 3 runs (spin-polarised): from 12 min (40 atoms, 48 k-points, 7 steps) to 33 min (20 atoms, 90 k-points, 25 steps) on 16 vCPUs (Intel Xeon), summing to 66 min.", "r²SCAN+U single point with band energies, 3 runs (40 atoms, spin-polarised): from 3.8 min (30 k-points, bands at 13 k-points) to 25 min (210 k-points, bands at 52 k-points) on 16 vCPUs (Intel Xeon), summing to 50 min.", "r²SCAN+U+SOC single point with band energies (40 atoms, 30 k-points, bands at 13 k-points): 29 min on 16 vCPUs (Intel Xeon).", "Together these used 80 vCPU-hours."]}}